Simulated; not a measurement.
{"film": "amorphous In–Ga–Zn oxide (In:Ga:Zn = 1:1:2)", "defect": "an oxygen vacancy", "method": "Plane-wave PAW DFT in VASP 6.6.1, with the potentials In_d, Ga_d_GW, Zn, O and H, at 450 eV, in a periodic amorphous cell of about 72 metal atoms, made self-consistent at the one k-point (¼, ¼, ¼). Each run begins with a rough one in PBEsol, which in a charged cell gives a BRMIX warning, as it starts from neutral atoms. Every run is a single point at a structure that r²SCAN relaxed in our DFT code, in a cell that a learned potential had quenched. A defect's structure is a minimum from a search about one site. It needn't be the lowest there, nor its charge the stable one. The cell has one defect for about 100 O, and a uniform background cancels any charge. Its O are matched to the perfect film's by the least movement, which also names any vacant site, and a distance from the defect is from the nearest of that site and its H. r²SCAN and LAK are meta-GGAs, and HSE06 is a screened hybrid. A quadrupole coupling, as NMR sees it, is C_Q = eQV_zz/h, where V_zz is the largest principal value in size of the electric field gradient at the nucleus, with the atoms at rest and no spin. η is that tensor's asymmetry, from 0 to 1, and near 1 the sign of C_Q means little. Q is 2.85783 for ²H, −25.58 for ¹⁷O, 772 for ¹¹⁵In, 107 for ⁷¹Ga and 122 for ⁶⁷Zn, in mb (Pyykkö, Mol. Phys. 116, 1328, 2018), the last good to 8%. The cores are frozen, so their polarisation is left out. The atoms described are any H, any hydroxyl's O, the nearest metal to any H on metal and, where electrons are trapped, the nearby metal or pair of metals whose spheres gain most s electrons in r²SCAN. Beside an H, those must also match the metals that hold the electrons in our DFT code. If that leaves no O or no metal, the most changed one is added, which is that within 4 Å whose 1s level the defect moves most, up or down. In, Ga and Zn count as bonded to O within 2.65, 2.35 and 2.5 Å, and to H within 2.45, 2.2 and 2.25, and H to O within 1.3.", "film's_making": "The film is modelled by 8 cubic, periodic and stoichiometric cells of 162 atoms, with no surface and no hydrogen of their own. A learned potential cooled each from a melt, at 30 K/ps from 1,900 to 700 K, at no pressure. Most compositions were cooled more slowly, but those like this one then tend to crystallise. r²SCAN relaxed the cells to zero pressure, though a cube keeps a shear stress of about 1 GPa, and aged them: it put a vacancy (neutral, and +2) or a proton at each O, or a hydride beside each metal atom, relaxed, undid that and relaxed again, and kept any form that was over 0.04 eV lower with no O–O or metal–metal bond. A wider search can still find lower ones. A sputtered or ALD film isn't made so, and its structure may differ.", "known_errors": "Against PySCF's r²SCAN with all electrons in 11 small molecules, the gradients at In, Ga and Zn were on average 10 to 12% too small with the usual potentials, and 2 to 4% with semicore ones, which free the next s and p shells. With either they were about 4% too small at O, and 3% too large at H. In four cells of amorphous InGaZnO₄, semicore potentials raised In's by 10%, Ga's by 9% and Zn's by 4%. No value here is corrected for that. In five defects' cells with the usual potentials, a cutoff of 600 eV or four k-points moved an element's in r²SCAN by under 1% on average. No larger cell was tried, and no second code has repeated a film.", "lab_check": "Against seven measured couplings of Zn, Ga and O in crystalline oxides and hydroxides, r²SCAN's median miss was 20%, which misses our bar of 15%, LAK's 20% and HSE06's 18%. r²SCAN's were 20 to 26% too small at three Ga, 43% at the one Zn, and up to 17% too large at three O. With semicore potentials, which we tried afterwards, its median miss was 18%. We found none at In or H, or in a film.", "series": "Quadrupole couplings: oxygen vacancies in amorphous In–Ga–Zn oxide (In:Ga:Zn = 1:1:2)", "cell": {"name": "cell 6, site 122", "atoms_with_no_defect": "In18 Ga18 Zn36 O90", "side_Å": 12.8, "film's_density_g/cm³": 5.67}, "charge": "0", "metals_about_the_vacant_site_in_the_perfect_film": "In2Zn2", "atoms_within_4_Å_of_the_defect_or_described_below,_by_their_numbers_in_this_cell,_xyz_in_Å": "the vacant site: 0.00 0.00 0.00; Zn 51: -1.24 0.99 -0.57; In 8: 1.11 1.46 0.81; In 5: -0.76 -0.78 1.83; Zn 37: 1.46 -1.90 -0.06; O 75: 2.49 -0.18 -0.02; O 80: -2.53 0.12 0.87; O 87: -2.07 -0.14 -1.93; O 100: -0.02 -2.60 1.19; O 118: 1.19 -0.38 2.59; In 12: -0.91 -1.75 -2.46; O 96: 0.62 -2.84 -1.50; O 103: -1.43 2.78 -1.11; O 94: -0.57 2.05 2.66; O 114: -2.12 -2.79 -0.79; Zn 68: -3.29 -1.52 0.05; O 128: 1.91 3.36 0.18; In 3: 3.27 -0.85 1.93", "about_this_form": ["In r²SCAN this form's highest filled level lies 0.3 to 0.7 eV under the conduction edge. "], "nuclei": [{"nucleus": "¹⁷O of atom 103", "is": "the most changed O within 4 Å", "neighbours_(and_how_many_O_each_metal_has)": "Zn at 1.88 Å (3 O), Zn at 1.93 Å (5 O), Zn at 1.94 Å (4 O)", "from_the_defect_Å": 3.32, "in_the_perfect_film": "Zn at 1.89 Å (4 O), Zn at 2.04 Å (5 O), Zn at 2.09 Å (4 O), Zn at 2.10 Å (4 O)", "moved_from_there_Å": 0.28, "in_the_perfect_film_in_r²SCAN": {"C_Q_MHz": -2.15, "η": 0.81}, "C_Q_MHz": {"r²SCAN": 3.87, "LAK": 3.6, "HSE06": 3.97}, "η": {"r²SCAN": 0.38, "LAK": 0.42, "HSE06": 0.39}}, {"nucleus": "¹¹⁵In of atom 8", "is": "a metal with a share of the trapped electrons", "neighbours": "O at 2.16, 2.19, 2.30, 2.56 and 2.57 Å; nearest metal Zn at 2.77 Å", "from_the_defect_Å": 2.01, "in_the_perfect_film": "O at 2.12, 2.13, 2.15, 2.21, 2.34 and 2.35 Å; nearest metal Zn at 2.96 Å", "moved_from_there_Å": 0.3, "s_electrons_gained_in_r²SCAN": 0.12, "in_the_perfect_film_in_r²SCAN": {"C_Q_MHz": -222, "η": 0.58}, "C_Q_MHz": {"r²SCAN": -296, "LAK": -306, "HSE06": -321}, "η": {"r²SCAN": 0.57, "LAK": 0.55, "HSE06": 0.53}}], "other_atoms_within_4_Å": {"columns": "the atom (and its neighbours), its distance from the defect in Å, C_Q in MHz in the perfect film in r²SCAN, the same here in r²SCAN, LAK and HSE06, and η here in r²SCAN", "rows": ["Zn 51 (3 O, was 4 O) 1.69 21.9 25.2 25.7 26.5 0.69", "In 5 (4 O, was 5 O) 2.13 212 -184 -178 -191 0.10", "Zn 37 (4 O) 2.40 -22.8 26.8 27.1 27.1 0.66", "O 75 (In2Zn2) 2.50 2.33 1.84 1.93 1.80 0.88", "O 80 (InGaZn2) 2.68 -2.82 -3.42 -3.26 -3.56 0.52", "O 87 (In2Zn) 2.84 3.26 4.03 3.74 4.27 0.74", "O 100 (InGaZn2) 2.86 -2.47 -3.10 -2.87 -3.26 0.29", "O 118 (In4) 2.88 4.44 5.27 4.97 5.50 0.60", "In 12 (5 O) 3.16 -138 -116 -117 -124 0.50", "O 96 (InZn3) 3.28 3.33 3.01 2.90 3.08 0.56", "O 94 (In2Zn2) 3.41 -4.01 -3.36 -3.19 -3.61 0.14", "O 114 (In2Zn2) 3.59 -1.97 -2.06 -1.97 -2.07 0.57", "Zn 68 (4 O) 3.62 -17.1 -17.2 -17.6 -17.9 0.95", "O 128 (In2Zn2) 3.87 -3.45 -2.82 -2.65 -2.93 0.97", "In 3 (6 O) 3.89 -215 218 215 230 0.83"]}, "run_times": ["r²SCAN ground state, with core levels and field gradients, in VASP, 2 runs (161 to 162 atoms): 575 to 764 s each on 16 vCPUs (AMD EPYC, Intel Xeon).", "LAK ground state, with core levels and field gradients, in VASP (161 atoms): 937 s on 16 vCPUs (AMD EPYC).", "HSE06 ground state, with core levels and field gradients, in VASP (161 atoms): 2,633 s on 16 vCPUs (Intel Xeon)."]}